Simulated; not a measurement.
{"reaction": "[NbO(OH)₃(H₂O)₂] + H₂O₂ ⇌ [NbO(O₂)(OH)(H₂O)₃] + H₂O", "what": "Exchange of hydroxide, oxide or water for H₂O₂, to give Nb(V) with 1 × peroxide, at a net charge of 0", "ligand": {"name": "peroxide", "as_a_neutral_molecule": "H₂O₂", "SMILES_without_its_movable_protons,_and_with_its_donors_numbered": "[O-:1][O-:2]"}, "about": "An equilibrium in water at 25 °C and infinite dilution, of the sort that decides what wet etches, cleans and polishes dissolve and keep in solution. A complex here has one central atom, and is given in its lowest form found, with whatever number of bound waters that has. Ions and ligands are crossed to fill series, so many of these species would really precipitate, polymerise or react further, or form too slowly to be seen, and none of that is considered.", "series": ["Exchange of hydroxide, oxide or water for H₂O₂, to give M(V) with 1 × peroxide, at a net charge of 0", "Exchange of hydroxide, oxide or water for L, with a charge of 0, to give Nb(V) with 1 × L, at a net charge of 0", "Exchange of hydroxide, oxide or water for H₂O₂, to give Nb(V) with n × peroxide, at a net charge of 0", "Exchange of hydroxide, oxide or water for H₂O₂, to give Nb(V) with 1 × peroxide, at a net charge of q"], "method": {"solvent": "There are two models of the water, both inside a continuum. The fuller one gives each solute 12 explicit outer waters, beyond any that are bound to its centre. The other has no outer waters. The continuum has no hydrogen bonds, and hydrates small or highly charged ions too weakly, so without outer waters a reaction that neutralises charge is often too favourable by many powers of ten.", "structures": "The learned potential OrbMol-v2, with a cheap continuum and corrections from DFT, searched the number of bound waters, the donors, the protons' places, the shape and the conformation. The lowest forms were then relaxed in B3LYP-D4 by PySCF, in C-PCM water with SMD's radii, with def2-SVP on H to F, def2-TZVP on heavier atoms (less the main groups' f functions), and diffuse functions on N, chalcogens and halogens. They were ranked by their free energy in ωB97M-V, the main method, less 8 kJ/mol for each bound water, which is our estimate of its gain from outer waters. The lowest was given outer waters, as were any close second and any likely form with one or two more bound waters, which may last only among outer ones. The lowest of those was then taken, by that method and the potential's vibrations, or by DFT's own where those were in doubt. It's used in every method. The model with no outer waters uses the form from which that cluster was begun, which needn't be its own lowest. Except under its clusters, a species is described below as it is with no outer waters.", "outer_waters": "The learned potential searched about 250 arrangements of the outer waters on that form, and B3LYP-D4 relaxed the whole of the likeliest cluster in which the solute keeps its protons and ligands. Its vibrations are from one-sided differences of DFT's forces, less the potential's estimate of their anharmonic error. A solute X has the chemical potential of X(H₂O)₁₂, less that of (H₂O)₁₂ at a twelfth of the liquid's concentration. One minimum so stands for the liquid's many arrangements. Bound waters may come off as it relaxes, which leaves more than 12 outer ones, and those further ones are subtracted at water's own chemical potential. The solute's conformation isn't searched again among the waters, so it may keep an inner hydrogen bond that they would really open. A free ligand, or an ion with only water's ligands, usually has the mean of two or three independent searches. Any CCSD(T) value with outer waters is ωB97M-V's, plus what CCSD(T) changes in the reaction without them, in which each proton is for this counted as H₃O⁺ less H₂O. There is none if a species has another form among the waters.", "free_energies": "All methods share the terms for nuclear motion: a rigid rotor with B3LYP-D4's unscaled harmonic vibrations, from differences of its forces, with Grimme's free-rotor entropy for modes under about 100 cm⁻¹. Small imaginary wavenumbers, which waters' nearly free turns often give, count as real. The terms include the spin's multiplicity and the symmetry number, which for a complex and its clusters is that of its donors on the nearest ideal polyhedron, halved if it's chiral and its ligand isn't. A linear complex has the whole molecule's, if that is larger. Other forms, conformers and orbital degeneracy aren't counted. Solutes are at 1 mol/L, and water is the pure liquid.", "stand_ins": "So it searched again, with a closed-shell element standing in for the centre, for the outer waters of [NbO(OH)₃(H₂O)₂], and for the outer waters of [NbO(O₂)(OH)(H₂O)₃]. DFT relaxed both results with the real element, and the second was taken if it was clearly lower or a new form.", "energies": "Final energies are single points by PySCF, in the def2-TZVPD basis with density fitting, in SMD's continuum of water at 25 °C, with SMD18's radii for Br and I and at least 2 Å for each metal. Elements past Kr have def2's scalar-relativistic core potentials, and there is no other relativity, no spin–orbit coupling and no counterpoise correction. The second continuum is C-PCM, with 1.2 times the van der Waals radii (1.32 Å for H, and at least 2.4 Å for metals) and no surface tensions. The values in a vacuum are on the same structures. There most ions with two or more negative charges don't bind their last electrons, which only the basis holds in. CCSD(T) is a composite estimate of its basis limit in a vacuum, with ωB97M-V's solvation energy added: Hartree–Fock in quadruple zeta, MP2's correlation extrapolated from triple and quadruple zeta (both by PySCF), and Psi4's DLPNO-CCSD(T) less its local MP2 in triple zeta, with its normal cut-offs, but for a tight one on pairs and looser ones on triples. The bases are jun-cc-pV(n+d)Z for H, B to F and Al to Cl, cc-pwCVnZ for the d block, and aug-cc-pwCVnZ less its highest diffuse shell for the heavier p block, with core potentials from Cu on. The d block's outer cores and the heavier p block's d shells are correlated, and other cores are frozen. On 14 small reactions of ours, the local approximation was 0.014 eV (0.6% of their mean size) from canonical CCSD(T) on average, and at most 0.04 eV (3%), and bound every complex a little too weakly. The local approximation can err more for a metal's oxo ions than for other species. On seven such reactions it was within 0.04 eV of canonical CCSD(T) for four, and off by 1.0, 2.2 and 2.3 powers of ten for the rest, the last being for HMnO₄'s pKa with no outer waters, which it puts at −2.0 against the canonical −4.3 (about 50% off).", "water": "With outer waters, a water molecule's chemical potential is the step from (H₂O)₁₂ to (H₂O)₁₃, by the means of about 16 searches of each. Without them, it's that of one molecule in the continuum, at 55.34 mol/L.", "properties": "Charges, spins and Wiberg's bond orders are of ωB97M-V's orbitals in SMD, in intrinsic atomic orbitals that are built on the free atoms' Hartree–Fock orbitals. The frontier levels are that calculation's too, where the lowest empty one is often a diffuse state, and the dipole is about the centre of mass.", "tests": "Of 464 species that were searched again with twice the starts, 13 came out over 14 kJ/mol lower with outer waters, which is 2.5 powers of ten in a constant, and 13 as much higher. The largest fall was 25 kJ/mol. Of 925 searches of outer waters on ions that had several, 1 ended over 25 kJ/mol above their middle one, or the lower of two. Such a stray is left out, but wouldn't be noticed in a complex with a ligand, which nearly always has only one. In 189 reactions with no outer waters, ωB97M-V/def2-QZVPPD was 2.9 kJ/mol from the main method on average (4.2% of their free energies' mean size). In 189 reactions with no outer waters, ωB97M-V by Psi4 was 0.9 kJ/mol from the main method on average (1.3% of their free energies' mean size).", "runs": "The runs below include those on rival forms, whose warnings needn't apply to the forms that are used."}, "results": [{"model": "with 12 outer waters", "equation": "[NbO(OH)₃(H₂O)₂] + H₂O₂ ⇌ [NbO(O₂)(OH)(H₂O)₃] + H₂O", "known_error": "We found too few measured constants of this sort to check it. As a rough guide, this is the check of our binding constants. Against 553 binding constants that were measured, or follow from measured constants, ωB97M-V's values with 12 outer waters were 2.5 powers of ten off on average (50% of their mean size), with a mean error of +1.8.", "scatter": "Independent searches of one solute's outer waters scatter by about 6 kJ/mol, which here is a standard deviation of about 1.4 in the value.", "log₁₀ K of exchange": {"ωB97M-V": 7.1, "PBE0-D3(BJ)": 7.6, "r²SCAN-D4": 8.4}}, {"model": "with no outer waters", "equation": "[NbO(OH)₃(H₂O)₂] + H₂O₂ ⇌ [NbO(O₂)(OH)(H₂O)₃] + H₂O", "known_error": "We found too few measured constants of this sort to check it. As a rough guide, this is the check of our binding constants. Against 553 binding constants that were measured, or follow from measured constants, ωB97M-V's values with no outer waters were 9.3 powers of ten off on average (185% of their mean size), with a mean error of +9.3.", "log₁₀ K of exchange": {"ωB97M-V": 2.8, "PBE0-D3(BJ)": 2.8, "r²SCAN-D4": 4.6, "LC-ωPBE-D3(BJ)": 2.5}, "in_another_continuum": {"ωB97M-V in C-PCM": 1.6}}], "free_energy's_parts_kJ_per_mol": {"ωB97M-V energy in a vacuum": -1.7, "ωB97M-V SMD solvation": -30.3, "B3LYP-D4 nuclear motion, with spin and symmetry": 15.8, "total with no outer waters": -16.1, "ωB97M-V change to the model with outer waters": -24.6, "total with 12 outer waters": -40.8}, "species": [{"species": "[NbO(OH)₃(H₂O)₂]", "spin": "singlet", "coordination_number": 6, "shape": "distorted octahedral", "opposite_each_other": ["H₂O and O", "H₂O and OH"], "bonds_to_the_centre": [{"donor": "O", "B3LYP-D4_lengths_Å": [1.738], "ωB97M-V_bond_orders": [1.81]}, {"donor": "OH", "B3LYP-D4_lengths_Å": [1.953, 1.971, 1.981], "ωB97M-V_bond_orders": [0.82, 0.78, 0.74]}, {"donor": "H₂O", "B3LYP-D4_lengths_Å": [2.306, 2.452], "ωB97M-V_bond_orders": [0.26, 0.17]}], "ωB97M-V_charges_e": {"Nb": 1.81, "OH, on average": -0.46, "O": -0.71, "H₂O, on average": 0.14}, "most_positive_proton": {"on": "O", "ωB97M-V_charge_e": 0.436, "B3LYP-D4_bond_length_Å": 0.971}, "ωB97M-V_levels_eV": {"highest filled": -10.739, "lowest empty": 0.61}, "ωB97M-V_dipole_D": 14.26, "ωB97M-V_SMD_solvation_energy_kJ_per_mol": -180.0, "CCSD_T1_diagnostic": 0.0206, "B3LYP-D4_zero_point_energy_kJ_per_mol": 235.9, "symmetry_number": 1, "searched": {"relaxations by the learned potential": 264, "constitutions ranked by DFT": 18, "forms that DFT began to relax": 6}, "other_forms": [{"form": "[NbO(OH)₃(H₂O)]", "spin": "singlet", "shape": "trigonal bipyramidal", "donors": {"O": 1, "OH": 3, "H₂O": 1}, "free_energy_above_it_with_no_outer_waters_kJ_per_mol": {"ωB97M-V": -0.7, "PBE0-D3(BJ)": -6.0, "r²SCAN-D4": 1.4, "LC-ωPBE-D3(BJ)": -3.2}}, {"form": "[NbO(OH)₃]", "spin": "singlet", "shape": "tetrahedral", "donors": {"OH": 3, "O": 1}, "free_energy_above_it_with_no_outer_waters_kJ_per_mol": {"ωB97M-V": -1.9, "PBE0-D3(BJ)": -12.2, "r²SCAN-D4": 1.2, "LC-ωPBE-D3(BJ)": -9.0}}], "forms_compared_with_outer_waters": {"about": "Each is from its own search, and as DFT left it. Their free energies are by ωB97M-V and the learned potential's vibrations, and are unsure by about 10 kJ/mol. ", "forms": [{"form": "[NbO(OH)₃(H₂O)₂]", "spin": "singlet", "shape": "octahedral", "donors": {"OH": 3, "O": 1, "H₂O": 2}, "free_energy_kJ_per_mol": 0}, {"form": "[NbO(OH)₃(H₂O)]", "spin": "singlet", "shape": "trigonal bipyramidal", "donors": {"OH": 3, "O": 1, "H₂O": 1}, "free_energy_kJ_per_mol": 29}]}, "its_clusters_with_outer_waters": [{"hydrogen_bonds_given_to_the_outer_waters": 7, "hydrogen_bonds_taken_from_them": 5, "ωB97M-V_charge_on_them_e": 0.13, "B3LYP-D4_bonds_to_the_centre_Å": {"O": [1.759], "OH": [1.932, 1.984, 1.989], "H₂O": [2.206, 2.498]}, "ωB97M-V_chemical_potential_less_that_with_no_outer_waters_kJ_per_mol": -8.4}, {"hydrogen_bonds_given_to_the_outer_waters": 7, "hydrogen_bonds_taken_from_them": 6, "ωB97M-V_charge_on_them_e": 0.07, "B3LYP-D4_bonds_to_the_centre_Å": {"O": [1.76], "OH": [1.939, 1.961, 2.013], "H₂O": [2.227, 2.421]}, "ωB97M-V_chemical_potential_less_that_with_no_outer_waters_kJ_per_mol": 0.2}]}, {"species": "H₂O₂", "spin": "singlet", "the_ligands'_movable_protons_are_on": {"O": 2}, "most_positive_proton": {"on": "O", "ωB97M-V_charge_e": 0.427, "B3LYP-D4_bond_length_Å": 0.975}, "ωB97M-V_most_negative_donor's_charge_e": -0.43, "ωB97M-V_levels_eV": {"highest filled": -11.226, "lowest empty": 1.436}, "ωB97M-V_dipole_D": 2.77, "ωB97M-V_SMD_solvation_energy_kJ_per_mol": -37.8, "CCSD_T1_diagnostic": 0.012, "B3LYP-D4_zero_point_energy_kJ_per_mol": 68.7, "symmetry_number": 2, "searched": {"relaxations by the learned potential": 88, "constitutions ranked by DFT": 1, "forms that DFT began to relax": 1}, "its_clusters_with_outer_waters": [{"hydrogen_bonds_given_to_the_outer_waters": 2, "hydrogen_bonds_taken_from_them": 3, "ωB97M-V_charge_on_them_e": 0.06, "ωB97M-V_chemical_potential_less_that_with_no_outer_waters_kJ_per_mol": 17.4}, {"hydrogen_bonds_given_to_the_outer_waters": 2, "hydrogen_bonds_taken_from_them": 3, "ωB97M-V_charge_on_them_e": 0.05, "ωB97M-V_chemical_potential_less_that_with_no_outer_waters_kJ_per_mol": 14.0}, {"hydrogen_bonds_given_to_the_outer_waters": 2, "hydrogen_bonds_taken_from_them": 3, "ωB97M-V_charge_on_them_e": 0.04, "ωB97M-V_chemical_potential_less_that_with_no_outer_waters_kJ_per_mol": 11.1}]}, {"species": "[NbO(O₂)(OH)(H₂O)₃]", "spin": "singlet", "coordination_number": 7, "shape": "distorted pentagonal bipyramidal", "opposite_each_other": ["H₂O and H₂O", "H₂O and O"], "bonds_to_the_centre": [{"donor": "O of O₂", "B3LYP-D4_lengths_Å": [1.999, 2.005], "ωB97M-V_bond_orders": [0.69, 0.68]}, {"donor": "O", "B3LYP-D4_lengths_Å": [1.741], "ωB97M-V_bond_orders": [1.79]}, {"donor": "OH", "B3LYP-D4_lengths_Å": [2.003], "ωB97M-V_bond_orders": [0.69]}, {"donor": "H₂O", "B3LYP-D4_lengths_Å": [2.228, 2.23, 2.47], "ωB97M-V_bond_orders": [0.32, 0.32, 0.16]}], "ωB97M-V_charges_e": {"Nb": 1.73, "O₂": -1.02, "O": -0.72, "OH": -0.51, "H₂O, on average": 0.17}, "most_positive_proton": {"on": "O", "ωB97M-V_charge_e": 0.443, "B3LYP-D4_bond_length_Å": 0.972}, "ωB97M-V_levels_eV": {"highest filled": -9.162, "lowest empty": 0.63}, "ωB97M-V_dipole_D": 14.41, "ωB97M-V_SMD_solvation_energy_kJ_per_mol": -217.3, "CCSD_T1_diagnostic": 0.0212, "B3LYP-D4_zero_point_energy_kJ_per_mol": 248.7, "symmetry_number": 1, "searched": {"relaxations by the learned potential": 396, "constitutions ranked by DFT": 65, "forms that DFT began to relax": 9}, "other_forms": [{"form": "[Nb(O₂)(OH)₃(H₂O)₂]", "spin": "singlet", "shape": "pentagonal bipyramidal", "donors": {"O of O₂": 2, "H₂O": 2, "OH": 3}, "free_energy_above_it_with_no_outer_waters_kJ_per_mol": {"ωB97M-V": -9.9, "PBE0-D3(BJ)": -13.0, "r²SCAN-D4": -17.4, "LC-ωPBE-D3(BJ)": -10.5}}, {"form": "[Nb(O₂)(OH)₃(H₂O)]", "spin": "singlet", "shape": "trigonal prismatic", "donors": {"O of O₂": 2, "OH": 3, "H₂O": 1}, "free_energy_above_it_with_no_outer_waters_kJ_per_mol": {"ωB97M-V": -6.0, "PBE0-D3(BJ)": -14.9, "r²SCAN-D4": -12.3, "LC-ωPBE-D3(BJ)": -9.5}}], "B3LYP-D4_harmonic_wavenumbers_cm⁻¹": "70 87 109 114 134 151 160 186 198 210 227 234 244 261 275 331 331 340 397 412 478 528 540 557 632 650 682 898 932 1562 1571 1587 3729 3731 3757 3808 3808 3822 3835", "B3LYP-D4_atoms_Å": "Nb 0.000 0.000 0.000; O -1.512 0.309 1.280; O -1.976 0.287 -0.100; O 0.183 -1.731 -0.010; O 1.831 0.513 -0.629; O 1.016 0.271 1.967; O -0.409 0.150 -2.185; O -0.127 2.465 -0.087; H 2.036 1.430 -0.859; H 0.546 0.754 2.668; H 1.909 0.652 1.911; H -1.193 0.653 -2.466; H 0.336 0.470 -2.722; H 0.610 2.971 0.289; H -0.926 2.836 0.321", "forms_compared_with_outer_waters": {"about": "Each is from its own search, and as DFT left it. Their free energies are by ωB97M-V and the learned potential's vibrations, and are unsure by about 10 kJ/mol. ", "forms": [{"form": "[NbO(O₂)(OH)(H₂O)₃]", "spin": "singlet", "shape": "pentagonal bipyramidal", "donors": {"O of O₂": 2, "O": 1, "OH": 1, "H₂O": 3}, "free_energy_kJ_per_mol": 0}, {"form": "[Nb(O₂)(OH)₃(H₂O)₂]", "spin": "singlet", "shape": "pentagonal bipyramidal", "donors": {"O of O₂": 2, "H₂O": 2, "OH": 3}, "free_energy_kJ_per_mol": 8}]}, "its_clusters_with_outer_waters": [{"hydrogen_bonds_given_to_the_outer_waters": 6, "hydrogen_bonds_taken_from_them": 6, "ωB97M-V_charge_on_them_e": 0.12, "B3LYP-D4_bonds_to_the_centre_Å": {"O of O₂": [2.005, 2.03], "O": [1.761], "OH": [2.015], "H₂O": [2.156, 2.202, 2.386]}, "ωB97M-V_chemical_potential_less_that_with_no_outer_waters_kJ_per_mol": -23.6}], "the_first_cluster's_B3LYP-D4_atoms_Å": "Nb 0.000 0.000 0.000; O -1.551 0.010 1.271; O -1.999 0.349 -0.066; O 0.059 -1.707 -0.428; O 1.925 0.431 -0.409; O 0.918 -0.307 1.978; O -0.283 0.792 -1.985; O 0.079 2.294 0.649; H 2.199 1.369 -0.477; H 0.520 -1.039 2.553; H 1.872 -0.472 1.915; H -1.158 1.118 -2.350; H 0.445 0.966 -2.654; H 0.794 2.804 0.199; H -0.771 2.759 0.473; O 2.276 3.229 -0.632; H 2.928 3.815 -0.220; H 2.218 3.497 -1.586; O 0.200 -0.255 -5.793; H -0.250 -0.808 -5.107; H -0.513 0.227 -6.239; O 1.979 3.747 -3.276; H 2.769 4.081 -3.727; H 1.871 2.816 -3.593; O 3.044 -0.732 -2.524; H 4.009 -0.741 -2.439; H 2.692 -0.331 -1.675; O 1.555 1.125 -3.847; H 2.220 0.470 -3.524; H 1.117 0.709 -4.631; O -0.825 -1.634 -3.638; H -0.685 -0.876 -3.040; H -0.096 -2.244 -3.376; O -2.532 3.006 0.135; H -2.496 2.029 -0.017; H -2.678 3.388 -0.743; O -1.097 -3.585 1.178; H -0.682 -4.444 1.010; H -0.686 -2.968 0.523; O 1.344 -2.973 -2.495; H 2.045 -2.296 -2.624; H 0.906 -2.660 -1.671; O -0.215 -2.216 3.358; H 0.403 -2.750 3.880; H -0.537 -2.814 2.632; O -2.653 1.427 -2.974; H -2.622 1.467 -3.942; H -3.045 0.545 -2.763; O -3.299 -1.103 -2.019; H -2.854 -0.779 -1.203; H -2.596 -1.569 -2.509"}], "run_times": ["a search by a learned potential (OrbMol-v2, with a cheap continuum), with single points by B3LYP-D4 in C-PCM water in PySCF, 4 runs (3 to 17 atoms): 18 to 184 s each on 8 vCPUs (AMD EPYC, Intel Xeon).", "relaxation of the likeliest forms by B3LYP-D4 in C-PCM water, in PySCF, 4 runs (12 to 15 atoms): 51 to 334 s each on 8 vCPUs (AMD EPYC).", "a search by a learned potential (OrbMol-v2, with a cheap continuum), with single points and forces by B3LYP-D4 in C-PCM water in PySCF, 3 runs (17 to 18 atoms): 160 to 349 s each on 8 vCPUs (AMD EPYC, Intel Xeon).", "relaxation of the likeliest forms by B3LYP-D4 in C-PCM water, in PySCF, 2 runs (3 to 4 atoms): 17 to 22 s each on 4 vCPUs (AMD EPYC).", "vibrations by B3LYP-D4 in C-PCM water, in PySCF, 5 runs (3 to 12 atoms): 5 to 323 s each on 4 vCPUs (AMD EPYC, Intel Xeon).", "def2-TZVPD single points in PySCF, in four functionals in SMD water, and in ωB97M-V also in C-PCM and a vacuum, 11 runs (3 to 15 atoms): 11 to 434 s each on 4 vCPUs (AMD EPYC, Intel Xeon).", "vibrations by B3LYP-D4 in C-PCM water, in PySCF, 3 runs (14 to 15 atoms): 190 to 202 s each on 16 vCPUs (AMD EPYC, Intel Xeon).", "a search for forms with more bound waters by a learned potential (OrbMol-v2, with a cheap continuum), with single points by B3LYP-D4 in C-PCM water in PySCF (17 atoms): 50 s on 8 vCPUs (AMD EPYC).", "a search of outer waters by a learned potential (OrbMol-v2, with a cheap continuum), 9 runs (40 to 51 atoms): 322 to 1,132 s each on 32 vCPUs (AMD EPYC, Intel Xeon).", "relaxation with outer waters by B3LYP-D4 in C-PCM water, in PySCF, 15 runs (40 to 51 atoms): 251 to 1,544 s each on 16 vCPUs (AMD EPYC, Intel Xeon).", "a search of outer waters by a learned potential (OrbMol-v2, with a cheap continuum), with a closed-shell stand-in for the centre, 6 runs (44 to 51 atoms): 892 to 1,607 s each on 32 vCPUs (AMD EPYC, Intel Xeon).", "def2-TZVPD single points in PySCF, in three functionals in SMD water, 6 runs (44 to 51 atoms): 698 to 1,208 s each on 16 vCPUs (AMD EPYC, Intel Xeon).", "vibrations with outer waters by B3LYP-D4 in C-PCM water, in PySCF, 9 runs (40 to 51 atoms): 796 to 1,800 s each on 32 vCPUs (AMD EPYC, Intel Xeon).", "def2-TZVPD single points in PySCF, in three functionals in SMD water, 3 runs (40 atoms): 822 to 1,223 s each on 8 vCPUs (AMD EPYC)."]}